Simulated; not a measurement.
{"formula": "MgS", "space_group": "Fm-3m", "property": "refractive index and optical absorption", "method": {"name": "r²SCAN by independent particles, moved to HSE06's gap, without excitons, local fields, phonons or spin–orbit coupling", "program": "dft", "known_error": "In our tests on 54 crystals with direct gaps over 1.2 eV, it missed the refractive index measured below the gap by 3% on average, while Abbe numbers were about a quarter too high, and absorption near the edge was often only half the measured."}, "notes": ["The onsets share the error of HSE06's gap. In our tests on 150 semiconductors to which it gave 1 to 4 eV, HSE06 missed the measured gap by 0.3 eV on average, and was up to about 1 eV too narrow in ionic ones.", "The remaining notes are on the crystal's structure and ground state.", "The gap in r²SCAN is typically 20 to 30% too narrow, by our tests."], "caution": "The crystal's structure or ground state is in some doubt; see the notes after the results.", "structure": {"cell": {"a": 5.204}, "sites": [["Mg", "4a", 0, 0, 0], ["S", "4b", 0.5, 0.5, 0.5]], "relaxed_in": "r²SCAN", "starting_structure": "a measured one from the Crystallography Open Database"}, "values": {"refractive_index_at_long_wavelengths": 2.25, "electronic_permittivity": 5.05, "refractive_index_at_589_nm": 2.32, "abbe_number": 24, "onset_of_direct_absorption_at_1_per_μm_eV": 4.85, "onset_above_band_gap_eV": 1.05, "onset_of_direct_absorption_at_10_per_μm_eV": 5.42, "direct_absorption_at_589_nm_per_μm": 0, "efficiency_of_an_ideal_solar_cell_0.5_μm_thick_by_direct_absorption_percent": 0.0}, "measured": ["Measured: electronic permittivity 5.1 (rock salt).", "Measured: refractive index 2.271 (at 589 nm, 298 K).", "Measured: refractive index 2.27 (halite structure, at 589 nm)."], "ground_state": {"method": "r²SCAN", "program": "dft", "energy_above_hull_meV_per_atom": 0, "magnetic_order": "none"}, "notes_on_the_results": {"notes": ["Every transition is moved up by 0.19 eV, which makes the least direct gap 4.83 eV, as in HSE06. The band gap in HSE06 is 3.80 eV, and without phonons nothing is absorbed between the two.", "The transition across r²SCAN's least direct gap, at Γ, is allowed: its Kane energy 2|p|²/m is 16 eV, as a mean over polarisations. That is summed over the 3 transitions within about 0.03 eV of the lowest.", "Up to 12 eV, the mean ε₂, smoothed, has peaks of 18 at 7.0 eV and 10 at 8.4 eV.", "The remaining notes are on the crystal's structure and ground state.", "Learned potentials relaxed some other structures of this formula and put them higher, and DFT didn't calculate them, so one may still be lower."]}, "run_times": {"this_property": ["HSE06 single point with band energies (2 atoms, 5×5×5 k-mesh, bands at 3 k-points): 8 s on 16 vCPUs (Intel Xeon).", "r²SCAN single point with independent-particle optics, 2 runs (2 atoms, 432 k-points): 2 s (8 empty bands) and 2 s (1 k-point for the optics, 6 empty bands) on 4 vCPUs.", "Together these used 2.4 vCPU-minutes."]}}